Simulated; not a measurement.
{"material": "amorphous La₀.₇Ca₀.₃O₁.₃₅ on 4H-SiC", "family": "amorphous insulators on GaN and silicon carbide", "design": {"channel": "4H-SiC", "host": "La", "guest": "Ca", "share": 0.3, "nitrogen": 0}, "what": "one periodic stack of partly crystallised La₀.₇Ca₀.₃O₁.₃₅ and 4H-SiC(0001), with two interfaces", "formula": "Ca11La26C120H24O62Si120", "method": "Quenched from the melt with the learned potential PET-MAD, and partly relaxed in r²SCAN with the channel's inner planes held. The barriers use this stack's line-up, HSE06 edges for the channel, and dielectric-dependent PBE0 edges for the vibrating glass. The channel is two mirrored halves, whose backs are capped with hydrogen and face each other across a gap.", "check_against_measurements": {"summary": "Barriers for holes were compared with 18 photoemission values from three groups, mostly of simple oxides on GaN. A change of insulator within one group's values was 0.63 eV off, against 1.03 eV for predicting no change, but among the metal oxides alone it was hardly better than predicting no change. Barriers for electrons failed the same check (1.6 eV off, no better than no change), and oxynitrides, the interface's own dipole and the other properties are unchecked.", "properties": {"barrier for holes": {"bar": "missed, with an error in a change of 0.63 eV, where 0.5 was allowed and predicting no change gives 1.03", "least_change_taken_as_resolved": "0.65 eV"}}, "failed": {"barrier for electrons": "an error in a change of 1.63 eV, against a bar of 0.50 and 1.60 for predicting no change"}}, "known_limit": "Against 12 measured cases on GaN and SiC, ten of this method's conduction edges were within about 0.8 eV, as often high as low. MgO's was about 3 eV too low, and that of an oxide of Al and Ti 1.5 eV too high. So a change in the barrier for electrons between insulators was no better than predicting none.", "caveats": ["By our own rule, a cell is partly crystallised if its cations' strongest Bragg peak is over half a perfect crystal's. Glassy ones have 0.15 to 0.4 of it, and some lie between.", "The hybrid's gaps of these glasses can miss those of real films by about 2 eV either way. Silica's is 9.9 eV against a measured 8.9 (Afanas'ev and Stesmans, 2000), and MgO's barriers on GaN are 2.3 eV for holes and 0.1 for electrons, against a measured 1.2 and 2.8 (Supardan and colleagues, 2019)."], "quench_ps": 13.8, "partly_crystallised": true, "strongest_bragg_peak_of_the_cations": 0.515, "barriers_ev": {"electrons": -0.495, "holes": 2.296}, "r2scan_gap_at_one_k_point_ev": 1.162, "largest_force_left_ev_angstrom": 0.137, "structure_from_learned_potential": {"lattice_angstrom": [[9.228, 5.328, 0.0], [-9.228, 5.328, 0.0], [0.0, 0.0, 46.308]], "sites_fractional": [["Si", 0.0021, 0.502, 0.5923], ["Si", 0.163, 0.8344, 0.593], ["Si", 0.9978, 0.0022, 0.593], ["Si", 0.1675, 0.3378, 0.5916], ["Si", 0.3326, 0.6679, 0.591], ["Si", 0.3311, 0.1667, 0.59], ["Si", 0.498, 0.5002, 0.5924], ["Si", 0.6651, 0.837, 0.5923], ["Si", 0.5005, 0.0019, 0.5917], ["Si", 0.6654, 0.3328, 0.5938], ["Si", 0.8294, 0.6668, 0.5929], ["Si", 0.8325, 0.1682, 0.5917], ["C", 0.1659, 0.6697, 0.5782], ["C", 0.3312, 0.9993, 0.5784], ["C", 0.1648, 0.168, 0.5783], ["C", 0.3338, 0.5017, 0.5775], ["C", 0.4991, 0.8354, 0.5777], ["C", 0.5005, 0.3342, 0.5786], ["C", 0.6643, 0.6679, 0.5786], ["C", 0.8331, 0.0017, 0.5781], ["C", 0.6659, 0.1688, 0.5782], ["C", 0.8318, 0.4999, 0.5792], ["C", 0.9973, 0.8344, 0.579], ["C", 0.9997, 0.3348, 0.5779], ["Si", 0.1662, 0.6673, 0.5377], ["Si", 0.3328, 0.9997, 0.5375], ["Si", 0.1663, 0.1666, 0.5375], ["Si", 0.3336, 0.5004, 0.5373], ["Si", 0.5001, 0.8337, 0.5374], ["Si", 0.5002, 0.3333, 0.5376], ["Si", 0.6662, 0.667, 0.5379], ["Si", 0.8334, 0.0001, 0.5377], ["Si", 0.6667, 0.1674, 0.5377], ["Si", 0.8328, 0.4997, 0.5382], ["Si", 0.9992, 0.8333, 0.538], ["Si", 0.9999, 0.3337, 0.5375], ["C", 0.1667, 0.5, 0.5239], ["C", 0.3333, 0.8333, 0.5239], ["C", 0.1667, 1.0, 0.5239], ["C", 0.3333, 0.3333, 0.5239], ["C", 0.5, 0.6667, 0.5239], ["C", 0.5, 0.1667, 0.5239], ["C", 0.6667, 0.5, 0.5239], ["C", 0.8333, 0.8333, 0.5239], ["C", 0.6667, 1.0, 0.5239], ["C", 0.8333, 0.3333, 0.5239], ["C", 0.0, 0.6667, 0.5239], ["C", 0.0, 0.1667, 0.5239], ["Si", 0.1667, 0.5, 0.483], ["Si", 0.3333, 0.8333, 0.483], ["Si", 0.1667, 1.0, 0.483], ["Si", 0.3333, 0.3333, 0.483], ["Si", 0.5, 0.6667, 0.483], ["Si", 0.5, 0.1667, 0.483], ["Si", 0.6667, 0.5, 0.483], ["Si", 0.8333, 0.8333, 0.483], ["Si", 0.6667, 1.0, 0.483], ["Si", 0.8333, 0.3333, 0.483], ["Si", 0.0, 0.6667, 0.483], ["Si", 0.0, 0.1667, 0.483], ["C", 0.1667, 0.6667, 0.4694], ["C", 0.3333, 0.0, 0.4694], ["C", 0.1667, 0.1667, 0.4694], ["C", 0.3333, 0.5, 0.4694], ["C", 0.5, 0.8333, 0.4694], ["C", 0.5, 0.3333, 0.4694], ["C", 0.6667, 0.6667, 0.4694], ["C", 0.8333, 0.0, 0.4694], ["C", 0.6667, 0.1667, 0.4694], ["C", 0.8333, 0.5, 0.4694], ["C", 0.0, 0.8333, 0.4694], ["C", 0.0, 0.3333, 0.4694], ["Si", 0.1667, 0.6667, 0.4286], ["Si", 0.3333, 0.0, 0.4286], ["Si", 0.1667, 0.1667, 0.4286], ["Si", 0.3333, 0.5, 0.4286], ["Si", 0.5, 0.8333, 0.4286], ["Si", 0.5, 0.3333, 0.4286], ["Si", 0.6667, 0.6667, 0.4286], ["Si", 0.8333, 0.0, 0.4286], ["Si", 0.6667, 0.1667, 0.4286], ["Si", 0.8333, 0.5, 0.4286], ["Si", 0.0, 0.8333, 0.4286], ["Si", 0.0, 0.3333, 0.4286], ["C", 1.0, 0.5, 0.4152], ["C", 0.1667, 0.8333, 0.4152], ["C", 0.0, 0.0, 0.4152], ["C", 0.1667, 0.3333, 0.4152], ["C", 0.3333, 0.6667, 0.4152], ["C", 0.3333, 0.1667, 0.4152], ["C", 0.5, 0.5, 0.4152], ["C", 0.6667, 0.8333, 0.4152], ["C", 0.5, 1.0, 0.4152], ["C", 0.6667, 0.3333, 0.4152], ["C", 0.8333, 0.6667, 0.4152], ["C", 0.8333, 0.1667, 0.4152], ["Si", 1.0, 0.5, 0.3743], ["Si", 0.1667, 0.8333, 0.3743], ["Si", 0.0, 0.0, 0.3743], ["Si", 0.1667, 0.3333, 0.3743], ["Si", 0.3333, 0.6667, 0.3743], ["Si", 0.3333, 0.1667, 0.3743], ["Si", 0.5, 0.5, 0.3743], ["Si", 0.6667, 0.8333, 0.3743], ["Si", 0.5, 1.0, 0.3743], ["Si", 0.6667, 0.3333, 0.3743], ["Si", 0.8333, 0.6667, 0.3743], ["Si", 0.8333, 0.1667, 0.3743], ["C", 0.1667, 0.6667, 0.3607], ["C", 0.3333, 0.0, 0.3607], ["C", 0.1667, 0.1667, 0.3607], ["C", 0.3333, 0.5, 0.3607], ["C", 0.5, 0.8333, 0.3607], ["C", 0.5, 0.3333, 0.3607], ["C", 0.6667, 0.6667, 0.3607], ["C", 0.8333, 0.0, 0.3607], ["C", 0.6667, 0.1667, 0.3607], ["C", 0.8333, 0.5, 0.3607], ["C", 0.0, 0.8333, 0.3607], ["C", 0.0, 0.3333, 0.3607], ["H", 0.1667, 0.6667, 0.3376], ["H", 0.3333, 0.0, 0.3376], ["H", 0.1667, 0.1667, 0.3376], ["H", 0.3333, 0.5, 0.3376], ["H", 0.5, 0.8333, 0.3376], ["H", 0.5, 0.3333, 0.3376], ["H", 0.6667, 0.6667, 0.3376], ["H", 0.8333, 0.0, 0.3376], ["H", 0.6667, 0.1667, 0.3376], ["H", 0.8333, 0.5, 0.3376], ["H", 0.0, 0.8333, 0.3376], ["H", 0.0, 0.3333, 0.3376], ["Si", 0.0063, 0.5048, 0.0003], ["Si", 0.1675, 0.8344, 0.0008], ["Si", 0.0015, 0.0001, 0.0004], ["Si", 0.1706, 0.3367, 0.0003], ["Si", 0.3349, 0.6696, 0.0006], ["Si", 0.3297, 0.1639, 0.9995], ["Si", 0.4998, 0.5001, 0.999], ["Si", 0.6675, 0.8345, 0.9994], ["Si", 0.5033, 0.0032, 0.9984], ["Si", 0.6669, 0.3352, 0.9996], ["Si", 0.8368, 0.6668, 0.9993], ["Si", 0.8374, 0.1708, 0.9979], ["C", 0.1695, 0.6696, 0.0144], ["C", 0.336, 0.0012, 0.0132], ["C", 0.1667, 0.1679, 0.0138], ["C", 0.336, 0.5027, 0.0136], ["C", 0.5025, 0.8367, 0.0132], ["C", 0.4988, 0.3331, 0.0128], ["C", 0.6681, 0.6667, 0.0125], ["C", 0.8343, 0.0026, 0.0126], ["C", 0.6698, 0.169, 0.0122], ["C", 0.8352, 0.5005, 0.0132], ["C", 0.0002, 0.8334, 0.0139], ["C", 0.0022, 0.3347, 0.013], ["Si", 0.1671, 0.6672, 0.0547], ["Si", 0.3342, 0.0003, 0.0541], ["Si", 0.1667, 0.1669, 0.0544], ["Si", 0.334, 0.5004, 0.0544], ["Si", 0.5004, 0.8342, 0.0541], ["Si", 0.4997, 0.3333, 0.0539], ["Si", 0.6669, 0.6666, 0.0538], ["Si", 0.8333, 0.0008, 0.0539], ["Si", 0.6673, 0.1669, 0.0538], ["Si", 0.8335, 0.5001, 0.0541], ["Si", 0.9997, 0.8331, 0.0545], ["Si", 0.9999, 0.3331, 0.0541], ["C", 0.1667, 0.5, 0.0678], ["C", 0.3333, 0.8333, 0.0678], ["C", 0.1667, 1.0, 0.0678], ["C", 0.3333, 0.3333, 0.0678], ["C", 0.5, 0.6667, 0.0678], ["C", 0.5, 0.1667, 0.0678], ["C", 0.6667, 0.5, 0.0678], ["C", 0.8333, 0.8333, 0.0678], ["C", 0.6667, 1.0, 0.0678], ["C", 0.8333, 0.3333, 0.0678], ["C", 0.0, 0.6667, 0.0678], ["C", 0.0, 0.1667, 0.0678], ["Si", 0.1667, 0.5, 0.1087], ["Si", 0.3333, 0.8333, 0.1087], ["Si", 0.1667, 1.0, 0.1087], ["Si", 0.3333, 0.3333, 0.1087], ["Si", 0.5, 0.6667, 0.1087], ["Si", 0.5, 0.1667, 0.1087], ["Si", 0.6667, 0.5, 0.1087], ["Si", 0.8333, 0.8333, 0.1087], ["Si", 0.6667, 1.0, 0.1087], ["Si", 0.8333, 0.3333, 0.1087], ["Si", 0.0, 0.6667, 0.1087], ["Si", 0.0, 0.1667, 0.1087], ["C", 0.1667, 0.6667, 0.1224], ["C", 0.3333, 0.0, 0.1224], ["C", 0.1667, 0.1667, 0.1224], ["C", 0.3333, 0.5, 0.1224], ["C", 0.5, 0.8333, 0.1224], ["C", 0.5, 0.3333, 0.1224], ["C", 0.6667, 0.6667, 0.1224], ["C", 0.8333, 0.0, 0.1224], ["C", 0.6667, 0.1667, 0.1224], ["C", 0.8333, 0.5, 0.1224], ["C", 0.0, 0.8333, 0.1224], ["C", 0.0, 0.3333, 0.1224], ["Si", 0.1667, 0.6667, 0.1631], ["Si", 0.3333, 0.0, 0.1631], ["Si", 0.1667, 0.1667, 0.1631], ["Si", 0.3333, 0.5, 0.1631], ["Si", 0.5, 0.8333, 0.1631], ["Si", 0.5, 0.3333, 0.1631], ["Si", 0.6667, 0.6667, 0.1631], ["Si", 0.8333, 0.0, 0.1631], ["Si", 0.6667, 0.1667, 0.1631], ["Si", 0.8333, 0.5, 0.1631], ["Si", 0.0, 0.8333, 0.1631], ["Si", 0.0, 0.3333, 0.1631], ["C", 1.0, 0.5, 0.1766], ["C", 0.1667, 0.8333, 0.1766], ["C", 0.0, 0.0, 0.1766], ["C", 0.1667, 0.3333, 0.1766], ["C", 0.3333, 0.6667, 0.1766], ["C", 0.3333, 0.1667, 0.1766], ["C", 0.5, 0.5, 0.1766], ["C", 0.6667, 0.8333, 0.1766], ["C", 0.5, 1.0, 0.1766], ["C", 0.6667, 0.3333, 0.1766], ["C", 0.8333, 0.6667, 0.1766], ["C", 0.8333, 0.1667, 0.1766], ["Si", 1.0, 0.5, 0.2175], ["Si", 0.1667, 0.8333, 0.2175], ["Si", 0.0, 0.0, 0.2175], ["Si", 0.1667, 0.3333, 0.2175], ["Si", 0.3333, 0.6667, 0.2175], ["Si", 0.3333, 0.1667, 0.2175], ["Si", 0.5, 0.5, 0.2175], ["Si", 0.6667, 0.8333, 0.2175], ["Si", 0.5, 1.0, 0.2175], ["Si", 0.6667, 0.3333, 0.2175], ["Si", 0.8333, 0.6667, 0.2175], ["Si", 0.8333, 0.1667, 0.2175], ["C", 0.1667, 0.6667, 0.2311], ["C", 0.3333, 0.0, 0.2311], ["C", 0.1667, 0.1667, 0.2311], ["C", 0.3333, 0.5, 0.2311], ["C", 0.5, 0.8333, 0.2311], ["C", 0.5, 0.3333, 0.2311], ["C", 0.6667, 0.6667, 0.2311], ["C", 0.8333, 0.0, 0.2311], ["C", 0.6667, 0.1667, 0.2311], ["C", 0.8333, 0.5, 0.2311], ["C", 0.0, 0.8333, 0.2311], ["C", 0.0, 0.3333, 0.2311], ["H", 0.1667, 0.6667, 0.2542], ["H", 0.3333, 0.0, 0.2542], ["H", 0.1667, 0.1667, 0.2542], ["H", 0.3333, 0.5, 0.2542], ["H", 0.5, 0.8333, 0.2542], ["H", 0.5, 0.3333, 0.2542], ["H", 0.6667, 0.6667, 0.2542], ["H", 0.8333, 0.0, 0.2542], ["H", 0.6667, 0.1667, 0.2542], ["H", 0.8333, 0.5, 0.2542], ["H", 0.0, 0.8333, 0.2542], ["H", 0.0, 0.3333, 0.2542], ["O", 0.2268, 0.5073, 0.7074], ["Ca", 0.4566, 0.2866, 0.656], ["O", 0.2237, 0.2347, 0.6778], ["O", 0.1629, 0.8329, 0.9657], ["O", 0.9592, 0.202, 0.8455], ["O", 0.4417, 0.3101, 0.8456], ["O", 0.8733, 0.4867, 0.8457], ["La", 0.018, 0.8301, 0.9292], ["O", 0.6334, 0.2722, 0.8962], ["La", 0.2846, 0.5483, 0.7949], ["O", 0.6977, 0.735, 0.8463], ["O", 0.8292, 0.1684, 0.6265], ["O", 0.5507, 0.4984, 0.6853], ["O", 0.8441, 0.1761, 0.9615], ["Ca", 0.3267, 0.8394, 0.9373], ["La", 0.3344, 0.5109, 0.6606], ["O", 0.7026, 0.7504, 0.7345], ["La", 0.0821, 0.602, 0.8726], ["O", 0.9373, 0.7445, 0.6848], ["O", 0.8509, 0.3022, 0.6837], ["La", 0.4345, 0.3027, 0.7948], ["O", 0.8539, 0.5234, 0.7381], ["O", 0.6632, 0.3367, 0.9639], ["Ca", 0.9891, 0.4196, 0.7262], ["La", 0.7447, 0.2117, 0.8546], ["O", 0.6601, 0.3304, 0.6295], ["La", 0.4706, 0.2931, 0.9309], ["La", 0.1976, 0.3069, 0.8562], ["O", 0.5217, 0.5123, 0.9034], ["O", 0.0649, 0.4828, 0.7778], ["O", 0.7031, 0.0004, 0.8776], ["Ca", 0.6803, 0.674, 0.9361], ["O", 0.4575, 0.7676, 0.9089], ["O", 0.3628, 0.0332, 0.6804], ["La", 0.2216, 0.2882, 0.727], ["O", 0.8332, 0.9979, 0.6836], ["O", 0.5002, 0.7712, 0.8016], ["La", 0.4603, 0.7135, 0.7276], ["O", 0.1223, 0.0288, 0.8433], ["O", 0.01, 0.5063, 0.6272], ["O", 0.7425, 0.234, 0.8026], ["O", 0.0186, 0.5127, 0.9654], ["O", 0.3311, 0.6648, 0.6257], ["La", 0.8617, 0.505, 0.6599], ["O", 0.179, 0.3429, 0.9647], ["O", 0.1652, 0.8439, 0.6282], ["O", 0.8631, 0.988, 0.7854], ["O", 0.1276, 0.0001, 0.7346], ["La", 0.5462, 0.0058, 0.7922], ["La", 0.0873, 0.9931, 0.7921], ["Ca", 0.8131, 0.0059, 0.7346], ["La", 0.0455, 0.1687, 0.9317], ["O", 0.666, 0.8478, 0.627], ["O", 0.9456, 0.7592, 0.7847], ["Ca", 0.9565, 0.2286, 0.7927], ["La", 0.3262, 0.0615, 0.8657], ["La", 0.8736, 0.5139, 0.7925], ["Ca", 0.0039, 0.2058, 0.658], ["O", 0.2623, 0.565, 0.8472], ["Ca", 0.3381, 0.8331, 0.654], ["La", 0.8553, 0.4109, 0.9323], ["La", 0.721, 0.754, 0.6652], ["O", 0.1719, 0.3453, 0.6263], ["O", 0.204, 0.8423, 0.8949], ["O", 0.6654, 0.8332, 0.964], ["O", 0.8423, 0.6644, 0.9637], ["O", 0.2091, 0.2963, 0.8031], ["O", 0.4933, 0.7755, 0.6808], ["La", 0.6727, 0.072, 0.6646], ["O", 0.3333, 0.672, 0.9653], ["O", 0.51, 0.0055, 0.9626], ["O", 0.8234, 0.6649, 0.6279], ["O", 0.4922, 0.4895, 0.6273], ["O", 0.0046, 0.9981, 0.9651], ["O", 0.4032, 0.4999, 0.7562], ["La", 0.5078, 0.7887, 0.8579], ["O", 0.8806, 0.6072, 0.9024], ["O", 0.9968, 0.2264, 0.7424], ["O", 0.2357, 0.1989, 0.9008], ["Ca", 0.9398, 0.769, 0.7335], ["O", 0.5026, 0.0044, 0.6266], ["La", 0.3241, 0.5289, 0.9292], ["La", 0.6709, 0.514, 0.866], ["Ca", 0.7093, 0.7476, 0.7939], ["O", 0.4375, 0.2619, 0.7403], ["O", 0.4895, 0.0023, 0.8428], ["La", 0.3616, 0.033, 0.7309], ["O", 0.3493, 0.0496, 0.7854], ["O", 0.5468, 0.959, 0.741], ["O", 0.3164, 0.1548, 0.9644], ["O", 0.4954, 0.4982, 0.963], ["O", 0.0779, 0.4232, 0.9033], ["O", 0.8726, 0.9246, 0.9114], ["Ca", 0.8832, 0.9598, 0.8617], ["La", 0.1151, 0.9684, 0.6663], ["O", 0.6486, 0.5032, 0.7883], ["La", 0.6237, 0.4935, 0.7324], ["La", 0.6706, 0.9835, 0.928], ["O", 0.0039, 0.0134, 0.6281]]}, "structure_after_r2scan": {"lattice_angstrom": [[9.228, 5.328, 0.0], [-9.228, 5.328, 0.0], [0.0, 0.0, 46.308]], "sites_fractional": [["Si", 0.0038, 0.5008, 0.5922], ["Si", 0.1619, 0.8326, 0.5929], ["Si", 0.9984, 1.0, 0.5924], ["Si", 0.1678, 0.3372, 0.5911], ["Si", 0.3331, 0.6675, 0.5912], ["Si", 0.3317, 0.1661, 0.5832], ["Si", 0.4988, 0.5018, 0.5928], ["Si", 0.6673, 0.8363, 0.5926], ["Si", 0.5026, 0.0009, 0.5922], ["Si", 0.6655, 0.3306, 0.5937], ["Si", 0.8317, 0.6657, 0.593], ["Si", 0.8335, 0.167, 0.5914], ["C", 0.1666, 0.6693, 0.5783], ["C", 0.3326, 0.9986, 0.5786], ["C", 0.1651, 0.1672, 0.5778], ["C", 0.3345, 0.5014, 0.5778], ["C", 0.5004, 0.8347, 0.5782], ["C", 0.5006, 0.3344, 0.5789], ["C", 0.6658, 0.667, 0.5791], ["C", 0.834, 0.0008, 0.5781], ["C", 0.6662, 0.1675, 0.5785], ["C", 0.8324, 0.4983, 0.5796], ["C", 0.9979, 0.8332, 0.5788], ["C", 0.0003, 0.3337, 0.5779], ["Si", 0.166, 0.6669, 0.5377], ["Si", 0.3331, 0.9987, 0.5368], ["Si", 0.1655, 0.1665, 0.5365], ["Si", 0.3338, 0.501, 0.5374], ["Si", 0.5007, 0.8337, 0.5377], ["Si", 0.5009, 0.3343, 0.5368], ["Si", 0.6663, 0.6672, 0.5381], ["Si", 0.8331, 0.9994, 0.5377], ["Si", 0.6672, 0.167, 0.5378], ["Si", 0.8333, 0.4993, 0.5383], ["Si", 0.9987, 0.8324, 0.538], ["Si", 0.9999, 0.3338, 0.5375], ["C", 0.1667, 0.5, 0.5239], ["C", 0.3333, 0.8333, 0.5239], ["C", 0.1667, 1.0, 0.5239], ["C", 0.3333, 0.3333, 0.5239], ["C", 0.5, 0.6667, 0.5239], ["C", 0.5, 0.1667, 0.5239], ["C", 0.6667, 0.5, 0.5239], ["C", 0.8333, 0.8333, 0.5239], ["C", 0.6667, 1.0, 0.5239], ["C", 0.8333, 0.3333, 0.5239], ["C", 0.0, 0.6667, 0.5239], ["C", 0.0, 0.1667, 0.5239], ["Si", 0.1667, 0.5, 0.483], ["Si", 0.3333, 0.8333, 0.483], ["Si", 0.1667, 1.0, 0.483], ["Si", 0.3333, 0.3333, 0.483], ["Si", 0.5, 0.6667, 0.483], ["Si", 0.5, 0.1667, 0.483], ["Si", 0.6667, 0.5, 0.483], ["Si", 0.8333, 0.8333, 0.483], ["Si", 0.6667, 1.0, 0.483], ["Si", 0.8333, 0.3333, 0.483], ["Si", 0.0, 0.6667, 0.483], ["Si", 0.0, 0.1667, 0.483], ["C", 0.1667, 0.6667, 0.4694], ["C", 0.3333, 0.0, 0.4694], ["C", 0.1667, 0.1667, 0.4694], ["C", 0.3333, 0.5, 0.4694], ["C", 0.5, 0.8333, 0.4694], ["C", 0.5, 0.3333, 0.4694], ["C", 0.6667, 0.6667, 0.4694], ["C", 0.8333, 0.0, 0.4694], ["C", 0.6667, 0.1667, 0.4694], ["C", 0.8333, 0.5, 0.4694], ["C", 0.0, 0.8333, 0.4694], ["C", 0.0, 0.3333, 0.4694], ["Si", 0.1667, 0.6667, 0.4286], ["Si", 0.3333, 0.0, 0.4286], ["Si", 0.1667, 0.1667, 0.4286], ["Si", 0.3333, 0.5, 0.4286], ["Si", 0.5, 0.8333, 0.4286], ["Si", 0.5, 0.3333, 0.4286], ["Si", 0.6667, 0.6667, 0.4286], ["Si", 0.8333, 0.0, 0.4286], ["Si", 0.6667, 0.1667, 0.4286], ["Si", 0.8333, 0.5, 0.4286], ["Si", 0.0, 0.8333, 0.4286], ["Si", 0.0, 0.3333, 0.4286], ["C", 1.0, 0.5, 0.4152], ["C", 0.1667, 0.8333, 0.4152], ["C", 0.0, 0.0, 0.4152], ["C", 0.1667, 0.3333, 0.4152], ["C", 0.3333, 0.6667, 0.4152], ["C", 0.3333, 0.1667, 0.4152], ["C", 0.5, 0.5, 0.4152], ["C", 0.6667, 0.8333, 0.4152], ["C", 0.5, 1.0, 0.4152], ["C", 0.6667, 0.3333, 0.4152], ["C", 0.8333, 0.6667, 0.4152], ["C", 0.8333, 0.1667, 0.4152], ["Si", 1.0, 0.5, 0.3743], ["Si", 0.1667, 0.8333, 0.3743], ["Si", 0.0, 0.0, 0.3743], ["Si", 0.1667, 0.3333, 0.3743], ["Si", 0.3333, 0.6667, 0.3743], ["Si", 0.3333, 0.1667, 0.3743], ["Si", 0.5, 0.5, 0.3743], ["Si", 0.6667, 0.8333, 0.3743], ["Si", 0.5, 1.0, 0.3743], ["Si", 0.6667, 0.3333, 0.3743], ["Si", 0.8333, 0.6667, 0.3743], ["Si", 0.8333, 0.1667, 0.3743], ["C", 0.1667, 0.6667, 0.3607], ["C", 0.3333, 0.0, 0.3607], ["C", 0.1667, 0.1667, 0.3607], ["C", 0.3333, 0.5, 0.3607], ["C", 0.5, 0.8333, 0.3607], ["C", 0.5, 0.3333, 0.3607], ["C", 0.6667, 0.6667, 0.3607], ["C", 0.8333, 0.0, 0.3607], ["C", 0.6667, 0.1667, 0.3607], ["C", 0.8333, 0.5, 0.3607], ["C", 0.0, 0.8333, 0.3607], ["C", 0.0, 0.3333, 0.3607], ["H", 0.1667, 0.6667, 0.3376], ["H", 0.3333, 0.0, 0.3376], ["H", 0.1667, 0.1667, 0.3376], ["H", 0.3333, 0.5, 0.3376], ["H", 0.5, 0.8333, 0.3376], ["H", 0.5, 0.3333, 0.3376], ["H", 0.6667, 0.6667, 0.3376], ["H", 0.8333, 0.0, 0.3376], ["H", 0.6667, 0.1667, 0.3376], ["H", 0.8333, 0.5, 0.3376], ["H", 0.0, 0.8333, 0.3376], ["H", 0.0, 0.3333, 0.3376], ["Si", 0.0034, 0.5045, 0.0005], ["Si", 0.1673, 0.8328, 0.0009], ["Si", 0.9983, 0.993, 0.0016], ["Si", 0.1666, 0.3341, 0.0006], ["Si", 0.3328, 0.6654, 0.0009], ["Si", 0.3272, 0.1633, 0.9995], ["Si", 0.4981, 0.497, 0.9995], ["Si", 0.6653, 0.8323, 1.0], ["Si", 0.5014, 0.001, 0.9985], ["Si", 0.6683, 0.3333, 0.0001], ["Si", 0.8325, 0.6639, 0.0002], ["Si", 0.8365, 0.1659, 0.9986], ["C", 0.1685, 0.6676, 0.0144], ["C", 0.3348, 0.0009, 0.013], ["C", 0.1637, 0.1652, 0.0138], ["C", 0.3339, 0.499, 0.0138], ["C", 0.4998, 0.8341, 0.0132], ["C", 0.4985, 0.3306, 0.0127], ["C", 0.6652, 0.6649, 0.013], ["C", 0.833, 0.9989, 0.0132], ["C", 0.6689, 0.166, 0.0124], ["C", 0.8335, 0.499, 0.0138], ["C", 0.9993, 0.8288, 0.0146], ["C", 0.9997, 0.3339, 0.0131], ["Si", 0.1669, 0.6669, 0.0547], ["Si", 0.334, 0.0003, 0.054], ["Si", 0.1662, 0.1665, 0.0544], ["Si", 0.3336, 0.4998, 0.0544], ["Si", 0.4999, 0.8338, 0.0541], ["Si", 0.4996, 0.3327, 0.0539], ["Si", 0.6662, 0.6662, 0.0541], ["Si", 0.833, 0.0001, 0.0542], ["Si", 0.6672, 0.1663, 0.0538], ["Si", 0.8333, 0.4998, 0.0543], ["Si", 0.9997, 0.8321, 0.0547], ["Si", 0.9995, 0.3331, 0.0541], ["C", 0.1667, 0.5, 0.0678], ["C", 0.3333, 0.8333, 0.0678], ["C", 0.1667, 1.0, 0.0678], ["C", 0.3333, 0.3333, 0.0678], ["C", 0.5, 0.6667, 0.0678], ["C", 0.5, 0.1667, 0.0678], ["C", 0.6667, 0.5, 0.0678], ["C", 0.8333, 0.8333, 0.0678], ["C", 0.6667, 1.0, 0.0678], ["C", 0.8333, 0.3333, 0.0678], ["C", 0.0, 0.6667, 0.0678], ["C", 0.0, 0.1667, 0.0678], ["Si", 0.1667, 0.5, 0.1087], ["Si", 0.3333, 0.8333, 0.1087], ["Si", 0.1667, 1.0, 0.1087], ["Si", 0.3333, 0.3333, 0.1087], ["Si", 0.5, 0.6667, 0.1087], ["Si", 0.5, 0.1667, 0.1087], ["Si", 0.6667, 0.5, 0.1087], ["Si", 0.8333, 0.8333, 0.1087], ["Si", 0.6667, 1.0, 0.1087], ["Si", 0.8333, 0.3333, 0.1087], ["Si", 0.0, 0.6667, 0.1087], ["Si", 0.0, 0.1667, 0.1087], ["C", 0.1667, 0.6667, 0.1224], ["C", 0.3333, 0.0, 0.1224], ["C", 0.1667, 0.1667, 0.1224], ["C", 0.3333, 0.5, 0.1224], ["C", 0.5, 0.8333, 0.1224], ["C", 0.5, 0.3333, 0.1224], ["C", 0.6667, 0.6667, 0.1224], ["C", 0.8333, 0.0, 0.1224], ["C", 0.6667, 0.1667, 0.1224], ["C", 0.8333, 0.5, 0.1224], ["C", 0.0, 0.8333, 0.1224], ["C", 0.0, 0.3333, 0.1224], ["Si", 0.1667, 0.6667, 0.1631], ["Si", 0.3333, 0.0, 0.1631], ["Si", 0.1667, 0.1667, 0.1631], ["Si", 0.3333, 0.5, 0.1631], ["Si", 0.5, 0.8333, 0.1631], ["Si", 0.5, 0.3333, 0.1631], ["Si", 0.6667, 0.6667, 0.1631], ["Si", 0.8333, 0.0, 0.1631], ["Si", 0.6667, 0.1667, 0.1631], ["Si", 0.8333, 0.5, 0.1631], ["Si", 0.0, 0.8333, 0.1631], ["Si", 0.0, 0.3333, 0.1631], ["C", 1.0, 0.5, 0.1766], ["C", 0.1667, 0.8333, 0.1766], ["C", 0.0, 0.0, 0.1766], ["C", 0.1667, 0.3333, 0.1766], ["C", 0.3333, 0.6667, 0.1766], ["C", 0.3333, 0.1667, 0.1766], ["C", 0.5, 0.5, 0.1766], ["C", 0.6667, 0.8333, 0.1766], ["C", 0.5, 1.0, 0.1766], ["C", 0.6667, 0.3333, 0.1766], ["C", 0.8333, 0.6667, 0.1766], ["C", 0.8333, 0.1667, 0.1766], ["Si", 1.0, 0.5, 0.2175], ["Si", 0.1667, 0.8333, 0.2175], ["Si", 0.0, 0.0, 0.2175], ["Si", 0.1667, 0.3333, 0.2175], ["Si", 0.3333, 0.6667, 0.2175], ["Si", 0.3333, 0.1667, 0.2175], ["Si", 0.5, 0.5, 0.2175], ["Si", 0.6667, 0.8333, 0.2175], ["Si", 0.5, 1.0, 0.2175], ["Si", 0.6667, 0.3333, 0.2175], ["Si", 0.8333, 0.6667, 0.2175], ["Si", 0.8333, 0.1667, 0.2175], ["C", 0.1667, 0.6667, 0.2311], ["C", 0.3333, 0.0, 0.2311], ["C", 0.1667, 0.1667, 0.2311], ["C", 0.3333, 0.5, 0.2311], ["C", 0.5, 0.8333, 0.2311], ["C", 0.5, 0.3333, 0.2311], ["C", 0.6667, 0.6667, 0.2311], ["C", 0.8333, 0.0, 0.2311], ["C", 0.6667, 0.1667, 0.2311], ["C", 0.8333, 0.5, 0.2311], ["C", 0.0, 0.8333, 0.2311], ["C", 0.0, 0.3333, 0.2311], ["H", 0.1667, 0.6667, 0.2542], ["H", 0.3333, 0.0, 0.2542], ["H", 0.1667, 0.1667, 0.2542], ["H", 0.3333, 0.5, 0.2542], ["H", 0.5, 0.8333, 0.2542], ["H", 0.5, 0.3333, 0.2542], ["H", 0.6667, 0.6667, 0.2542], ["H", 0.8333, 0.0, 0.2542], ["H", 0.6667, 0.1667, 0.2542], ["H", 0.8333, 0.5, 0.2542], ["H", 0.0, 0.8333, 0.2542], ["H", 0.0, 0.3333, 0.2542], ["O", 0.2208, 0.4936, 0.7069], ["Ca", 0.4414, 0.2655, 0.6583], ["O", 0.2163, 0.2174, 0.6774], ["O", 0.1688, 0.8334, 0.9657], ["O", 0.9566, 0.1787, 0.8461], ["O", 0.4555, 0.2818, 0.847], ["O", 0.8638, 0.4528, 0.8456], ["La", 0.0039, 0.7872, 0.9305], ["O", 0.6373, 0.2085, 0.9024], ["La", 0.2817, 0.5262, 0.7953], ["O", 0.702, 0.7114, 0.8467], ["O", 0.8307, 0.1657, 0.6264], ["O", 0.5265, 0.4743, 0.6872], ["O", 0.8452, 0.1656, 0.9621], ["Ca", 0.3286, 0.8267, 0.9378], ["La", 0.3251, 0.5023, 0.6598], ["O", 0.7034, 0.7225, 0.7361], ["La", 0.0772, 0.5716, 0.8723], ["O", 0.9211, 0.7011, 0.686], ["O", 0.8471, 0.2733, 0.6838], ["La", 0.4246, 0.2719, 0.7968], ["O", 0.8369, 0.4788, 0.7398], ["O", 0.6731, 0.3357, 0.9644], ["Ca", 0.9793, 0.3879, 0.7262], ["La", 0.7354, 0.1797, 0.8551], ["O", 0.6503, 0.3253, 0.6293], ["La", 0.4846, 0.2778, 0.9319], ["La", 0.1921, 0.2834, 0.8582], ["O", 0.5261, 0.4916, 0.9039], ["O", 0.0589, 0.4549, 0.7788], ["O", 0.7047, 0.9742, 0.8775], ["Ca", 0.6702, 0.6713, 0.9366], ["O", 0.4663, 0.7522, 0.9107], ["O", 0.3368, 0.0148, 0.6812], ["La", 0.2245, 0.2773, 0.7261], ["O", 0.8505, 0.9659, 0.6821], ["O", 0.5015, 0.7462, 0.8037], ["La", 0.4608, 0.6907, 0.7268], ["O", 0.1188, 0.0026, 0.8447], ["O", 0.0148, 0.5022, 0.6273], ["O", 0.7334, 0.198, 0.8022], ["O", 0.0107, 0.518, 0.9653], ["O", 0.3311, 0.6641, 0.6261], ["La", 0.8543, 0.4738, 0.6592], ["O", 0.1691, 0.3381, 0.965], ["O", 0.1663, 0.8456, 0.628], ["O", 0.8672, 0.9605, 0.7855], ["O", 0.0926, 0.9649, 0.7345], ["La", 0.5289, 0.9721, 0.7929], ["La", 0.0784, 0.9547, 0.7946], ["Ca", 0.8658, 0.9745, 0.7334], ["La", 0.069, 0.1418, 0.9345], ["O", 0.6708, 0.8454, 0.6276], ["O", 0.941, 0.7217, 0.7858], ["Ca", 0.954, 0.1997, 0.7934], ["La", 0.3194, 0.0315, 0.8675], ["La", 0.859, 0.4716, 0.7928], ["Ca", 0.006, 0.1949, 0.6569], ["O", 0.2644, 0.5397, 0.8478], ["Ca", 0.3311, 0.8295, 0.6541], ["La", 0.8638, 0.3739, 0.933], ["La", 0.7051, 0.7149, 0.6639], ["O", 0.1729, 0.3368, 0.6258], ["O", 0.1976, 0.8069, 0.8954], ["O", 0.6631, 0.8328, 0.9646], ["O", 0.83, 0.66, 0.9648], ["O", 0.2098, 0.279, 0.8055], ["O", 0.4986, 0.7677, 0.6798], ["La", 0.6764, 0.0351, 0.663], ["O", 0.3291, 0.6607, 0.9656], ["O", 0.5064, 0.0031, 0.9626], ["O", 0.8302, 0.6624, 0.6282], ["O", 0.4958, 0.4906, 0.6281], ["O", 0.997, 0.9746, 0.9667], ["O", 0.3986, 0.4795, 0.7561], ["La", 0.5083, 0.7621, 0.8593], ["O", 0.8777, 0.5665, 0.9022], ["O", 0.0001, 0.2052, 0.7429], ["O", 0.25, 0.1732, 0.9007], ["Ca", 0.9334, 0.7216, 0.7345], ["O", 0.5003, 0.0021, 0.6274], ["La", 0.3238, 0.5127, 0.9305], ["La", 0.6745, 0.4979, 0.8661], ["Ca", 0.7054, 0.7203, 0.7941], ["O", 0.4245, 0.2335, 0.7417], ["O", 0.4822, 0.9698, 0.8436], ["La", 0.3313, 0.0001, 0.7313], ["O", 0.3325, 0.0183, 0.7863], ["O", 0.4695, 0.8937, 0.7443], ["O", 0.3097, 0.1603, 0.9642], ["O", 0.4927, 0.491, 0.9636], ["O", 0.0843, 0.3961, 0.9025], ["O", 0.8827, 0.9066, 0.912], ["Ca", 0.884, 0.9356, 0.8633], ["La", 0.0838, 0.9385, 0.6671], ["O", 0.6375, 0.4736, 0.7889], ["La", 0.6141, 0.4648, 0.7339], ["La", 0.6718, 0.9822, 0.9282], ["O", 0.0118, 0.0154, 0.6273]]}, "definitions": "The barrier for holes is the channel's valence edge less the insulator's, and that for electrons is the insulator's conduction edge less the channel's. By our own rule, the glass's valence edge passes over one filled level for every 20 anions, which in oxides usually puts it 0.2 to 0.7 eV under the highest, and with nitrogen can put it further. Its conduction edge passes over up to as many empty levels that are spread over fewer than ten atoms.", "run_times": ["r²SCAN and HSE06 on the channel's crystal (8 atoms): 8 s on 16 vCPUs (Intel Xeon).", "melt, quench and vibrations of the glass with PET-MAD, 6 runs (94 atoms): 1,163 to 2,725 s each on 4 vCPUs (AMD EPYC, Intel Xeon).", "r²SCAN relaxation of the glass in the DFT code, 6 runs (94 atoms): 136 to 873 s each on 16 vCPUs (AMD EPYC, Intel Xeon).", "levels of the glass in the DFT code, once with HSE06 and twice with dielectric-dependent PBE0, 6 runs (94 atoms): 455 to 808 s each on 16 vCPUs (AMD EPYC, Intel Xeon).", "melt and quench of the insulator on the channel with PET-MAD, 10 runs (267 atoms): 797 to 1,412 s each on 16 vCPUs (AMD EPYC, Intel Xeon).", "r²SCAN relaxation of the stack in the DFT code, 10 runs (363 atoms): 233 to 572 s each on 16 vCPUs (AMD EPYC, Intel Xeon)."]}